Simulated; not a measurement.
{"formula": "AgAuO2", "space_group": "P2_1/c", "property": "point defect", "of": {"defect": "interstitial Ag"}, "method": {"name": "HSE06 supercell at one k-point, with the atoms held where r²SCAN left them after a search in PBEsol, and corrected for its size", "program": "VASP 6.6.1, with our DFT code for the band gap and the permittivities, and pydefect 0.10.1 for the correction"}, "notes": ["Charges from +3 to −1 were calculated, in a supercell of 64 atoms whose images lie 10.3 Å apart. There, at one mean-value k-point, away from Γ, VASP relaxed nine defect structures with PBEsol, and then, with r²SCAN, the best at each charge that the defect held. A relaxation stops, often at its first step in the second functional, once it is predicted to gain under 4 meV more in the first or 8 meV in the second, and that gain is counted. One that runs out of steps may have up to 50 meV left. The size correction (after Kumagai and Oba) uses a static permittivity of 8.6 to 17.8 by axis.", "Where Ag has a partly filled d or f shell, its levels are less sure, since its structures and spins come from semilocal functionals, and a hybrid too can misplace such a shell.", "Only its likeliest places were calculated, so a lower one may have been missed. Only the nearest neighbours are listed, so longer bonds may be left out.", "A shallow level's depth isn't the hybrid's own, since the model takes its mass and permittivity from the study in r²SCAN.", "The remaining notes are on the crystal's structure and ground state.", "r²SCAN puts Cu's and Ag's filled d levels too high, so such a compound's gap is typically 0.8 to 1.5 eV too narrow, and can close."], "caution": "Some of these results are doubtful; see the notes after them.", "values": {"host_band_gap_eV": 1.81, "stable_charges": [1, 0], "transition_levels": [{"charges": "+1/0", "above_valence_band_eV": 1.73, "below_conduction_band_eV": 0.08, "kind": "shallow donor"}]}, "structure": {"cell": {"a": 5.663, "b": 3.852, "c": 5.478, "beta": 104.6}, "sites": [["Ag", "2a", 0, 0, 0], ["Au", "2d", 0.5, 0, 0.5], ["O", "4e", 0.3021, 0.2062, 0.7202]], "relaxed_in": "r²SCAN", "starting_structure": "a calculated one from the Materials Project"}, "ground_state": {"method": "r²SCAN", "program": "our DFT code", "energy_above_hull_meV_per_atom": 0, "magnetic_order": "none"}, "notes_on_the_results": {"notes": ["VASP then ran HSE06 on two of the defect's structures and on the perfect cell, with the atoms held. Those are the states that were stable in r²SCAN or might become so, with any other spin that lay lowest in PBEsol but that neither of the two could hold, and the hybrid hasn't tested any other charge. The valence-band top is the perfect cell's highest level, moved by r²SCAN's step from its k-point to the true top, and the gap of 1.8 eV is HSE06's by our DFT code. These values leave out spin–orbit coupling, which widens the ground state's gap by 0.03 eV.", "As the Fermi level rises through the gap, the defect's charge goes from +1 to 0. (+1/0) is shallow: no deeper state of its electron was found, and a hydrogen-like model with a calculated band mass of 0.73 free-electron masses binds it by roughly 0.082 eV. No negative state was found to be stable in the gap.", "Counting from the valence-band top, the study from r²SCAN's energies, in the same gap, has (+1/0) shallow, about 0.082 eV from the conduction-band bottom by a hydrogen-like model.", "At a charge of +1, it has 2 O at 2.12 Å, and one Ag atom has moved 1.3 Å away from it.", "In HSE06 some of the charge is in a band at a charge of 0, so that state is left out.", "These further numbers aren't settled. A state at a charge of 0 isn't counted, since some of the charge is in a band. If it is counted, then by HSE06's own states, at +1 and 0, (+1/0) lies 0.25 eV below the conduction-band bottom. The energy of so spread an electron depends on the cell. At its one k-point, the perfect crystal's lowest empty level lies 0.04 eV above the conduction-band bottom, and the electron gains up to 0.14 eV by exchange with itself.", "The remaining notes are on the crystal's structure and ground state.", "Only estimates put some other structures of this formula higher, so one may still be lower. They rest partly on a stored DFT result in VASP's r²SCAN, shifted by a fit to the scale of our DFT code's r²SCAN, and partly on a structure that a learned potential relaxed, and DFT didn't."], "on_the_method": {"known_error": "This sort of defect wasn't checked systematically, but donors' levels deeper than 0.1 eV were 0.3 eV from measured ones on average, and anion vacancies' 0.5 eV."}}, "run_times": {"this_property": ["Our DFT code, r²SCAN single point (8 atoms, 90 k-points): 6 s on 4 vCPUs (AMD EPYC).", "Our DFT code, HSE06 single point with band energies (8 atoms, 147 k-points, bands at 3 k-points): 68 s on 16 vCPUs (AMD EPYC).", "Our DFT code, r²SCAN single point with band energies (8 atoms, 160 k-points, bands at 4 k-points): 8 s on 4 vCPUs (AMD EPYC).", "Our DFT code, r²SCAN DFPT Γ-point phonons, permittivity and Born charges with their ground state (8 atoms, 210 k-points, further k-points of its own for the field's response): 49 s on 16 vCPUs (AMD EPYC).", "pydefect, finite-size charge corrections, 10 runs: 2 to 3 s each on 4 vCPUs (AMD EPYC), summing to 24 s.", "Its runs, timed or not, include those on the perfect crystal, and the semilocal search for the defect's structures."]}}